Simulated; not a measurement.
{"formula": "K3GdCl6", "space_group": "P2_1/c", "property": "orbital make-up of the electronic states", "method": {"name": "r²SCAN+rVV10, with Löwdin's projections of the states", "program": "our DFT code", "known_error": "In our tests on 61 crystals, our DFT code and VASP agreed within 0.05 eV on a centre and 1 point on a share nine times in ten, but another choice of orbitals often changes a share by 10 to 60% of itself, and typically moves a centre by 0.1 eV, or by 0.3 for an early metal's d and 0.7 for a metal's p."}, "notes": ["Our DFT code projects the states on free atoms' orbitals, made orthogonal by Löwdin's method, and our own script averages over energy, so counts and shares are approximate.", "A shell's centre is the mean energy of the middle 80% of its filled states, over all its element's atoms, and its marks are the means around their 10% and 90% points. Its count includes its share of the bonds, so a formally empty shell has one too.", "r²SCAN puts Gd's filled 4f states about 3 eV too high, and its empty ones too low.", "Energies are from the valence-band top, and states are counted down to −12 eV, or −17 for K 3p, Gd 5d and Cl 3p. A shell may have gaps between its marks, so its centre is a mean and needn't be a level. Weight in a distant band can pull a mark far out, and the centre too.", "The shares of the highest filled and the lowest empty state are means over any states that are degenerate with them. Those within 0.3 eV can differ, since a flatter band nearby can outweigh that state.", "The rest of the states lies in shells that aren't named, such as most elements' outer s, or in no orbital, as between the atoms. Most metals' empty p shells aren't projected on, so their neighbours' counts and shares take in part of that weight.", "The d shell of Gd is wide enough to take in part of the neighbours' states, so its weight in the filled states can be too high.", "These states are calculated without spin–orbit coupling, which would split Gd 4f.", "The remaining notes are on the crystal's structure and ground state.", "The gap of a halide in r²SCAN+rVV10 is typically 25 to 35% too narrow, by our tests.", "r²SCAN+rVV10 can choose the wrong magnetic order, or give one to a crystal that really has none."], "caution": "The crystal's structure or ground state is in some doubt; see the notes after the results.", "structure": {"cell": {"a": 7.268, "b": 7.93, "c": 12.537, "beta": 123.03}, "sites": [["K", "2a", 0, 0, 0], ["K", "4e", 0.2098, 0.084, 0.7435], ["Gd", "2d", 0.5, 0, 0.5], ["Cl", "4e", 0.1439, 0.1736, 0.4433], ["Cl", "4e", 0.2614, 0.716, 0.4233], ["Cl", "4e", 0.4032, 0.0587, 0.2655]], "relaxed_in": "r²SCAN+rVV10", "starting_structure": "a calculated one from the Open Quantum Materials Database"}, "values": {"filled_shells": {"K 3p": {"electrons_per_atom": 6.0, "centre_eV": -10.94, "lower_mark_eV": -11.0, "upper_mark_eV": -10.8}, "Gd 5d": {"electrons_per_atom": 1.6, "centre_eV": null, "lower_mark_eV": null, "upper_mark_eV": -1.1}, "Gd 4f": {"electrons_per_atom": 7.1, "centre_eV": -2.68, "lower_mark_eV": -2.7, "upper_mark_eV": -2.5}, "Cl 3p": {"electrons_per_atom": 5.6, "centre_eV": -0.84, "lower_mark_eV": -1.7, "upper_mark_eV": -0.2}}, "shares_within_0.3_eV_of_the_valence_band_top_percent": {"Cl 3p": 98, "Gd 4f": 1, "the rest": 1}, "shares_within_0.3_eV_of_the_conduction_band_bottom_percent": {"Gd 4f": 98, "Cl 3p": 1, "the rest": 1}, "shares_of_the_highest_filled_state_percent": {"Cl 3p": 96, "Gd 4f": 3, "the rest": 1}, "shares_of_the_lowest_empty_state_percent": {"Gd 4f": 99, "the rest": 1}, "other_spins_edge_below_the_valence_band_top_eV": 0.07, "other_spins_edge_above_the_conduction_band_bottom_eV": 1.21, "top_and_bottom_have_opposite_spins": true}, "ground_state": {"method": "r²SCAN+rVV10", "program": "our DFT code", "energy_above_hull_meV_per_atom": 28, "magnetic_order": "ferromagnetic", "kind_of_order_is_decided_in_this_method": false}, "notes_on_the_results": {"notes": ["Part of Gd 5d lies far down, among the s bands, which pull its lower mark down to −13.1 eV, and can pull its centre too, which comes out at −3.06 eV, so neither is given as a value.", "The highest energy at which K 3p holds most of the states is −10.76 eV, and the next band begins 8.00 eV above that.", "The remaining notes are on the crystal's structure and ground state.", "Another structure of this formula, one from the Materials Project in space group P2_1/c too but with its atoms arranged differently, lies 5 meV per atom below the crystal.", "The magnetic order is undecided, since the lowest states are too close to rank with confidence. The spins lie 7.3 Å or more apart and hardly couple, so they would be paramagnetic at all but the lowest temperatures.", "The gap depends on the order: in r²SCAN+rVV10 and on the same k-points, another state, with opposed spins and no net moment, has a gap that is 0.06 eV wider."]}, "run_times": {"this_property": ["Our DFT code, r²SCAN+rVV10 single point with density of states (20 atoms, 48 k-points, 336-point k-mesh for the density of states, spin-polarised): 3.0 min on 16 vCPUs (Intel Xeon)."]}}